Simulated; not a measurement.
{"material": "amorphous Al₀.₈Er₀.₂O₁.₅ on monolayer WSe₂", "family": "amorphous insulators on monolayer channels", "design": {"channel": "WSe2", "host": "Al", "guest": "Er", "share": 0.2, "nitrogen": 0}, "what": "one cell of amorphous Al₀.₈Er₀.₂O₁.₅", "formula": "Al37Er9O69", "method": "Quenched from the melt with the learned potential PET-MAD, which also gave the vibrations, and relaxed with its cell in r²SCAN (our DFT code). The gap with vibrations is from one snapshot, so its difference from the gap at rest is noisy. A gap is at Γ. It passes over one filled level for every 20 anions, and up to as many empty ones that are spread over fewer than ten atoms. Our DFT code is version 0.2.0, and VASP is version 6.6.1, in our patched build r10. PET-MAD gives forces in two ways, as the gradient of its energy and by a quicker direct prediction, which needn't agree with it. This cell was quenched with the gradient, and the glasses in the method's own check against measurements with the direct forces. The optical permittivity is from r²SCAN in VASP.", "check_against_measurements": {"summary": "This method failed its check, against 20 barriers for holes by photoemission on MoS₂ and WS₂ of one or more layers. A change of insulator was 1.31 eV off (root mean square), where 0.5 was allowed and predicting no change gives 1.28. The values were 1.0 eV off, and the worst, one each of TiO₂ and ZnO, 2.5 eV. Three changes of channel on silica were 0.95 eV off, against 0.57. Six conduction edges by internal photoemission were from 0.4 eV too low to 1.4 eV too high. These figures are from before hydrogen was tethered to the anions in the melt. The channel's gap, which the barrier for electrons subtracts, is unchecked, as are the density, the permittivity and the bonds.", "properties": {}}, "known_limit": "Where our DFT code holds a lanthanide's 4f shell in the core, it uses pslibrary's PAW files with an added f projector. That projector was set by agreement with VASP, so a repeat in VASP isn't wholly independent.", "caveats": ["The learned potential treated Er as Y. DFT has Er with its 4f shell in the core, so the edges leave out any 4f levels.", "By our own rule, a cell is partly crystallised if its cations' strongest Bragg peak is over half a perfect crystal's. Glassy ones have 0.15 to 0.4 of it, and some lie between.", "The hybrid's gaps of these glasses can miss those of real films by about 2 eV either way. Silica's is 9.9 eV against a measured 8.9 (Afanas'ev and Stesmans, 2000)."], "quench_ps": 13.8, "partly_crystallised": false, "density_g_cm3": 4.466, "optical_permittivity_zz": 2.953, "gap_ev": {"r2scan": 4.274, "hse06": 5.316, "dielectric_dependent_pbe0": 6.929, "dielectric_dependent_pbe0_with_vibrations": 6.828}, "cations": {"Al": {"anions_around": 4.486, "median_bond_angstrom": 1.804}, "Er": {"anions_around": 7.222, "median_bond_angstrom": 2.298}}, "largest_force_left_ev_angstrom": 0.045, "structure_from_learned_potential": {"lattice_angstrom": [[11.1, 0.0, 0.0], [0.0, 11.1, 0.0], [0.0, 0.0, 11.1]], "sites_fractional": [["Er", 0.7092, 0.6044, 0.326], ["Al", 0.5001, 0.9914, 0.8334], ["Al", 0.7496, 0.3197, 0.6263], ["Al", 0.8269, 0.3677, 0.3645], ["Al", 0.3667, 0.5815, 0.5081], ["O", 0.1925, 0.4505, 0.0381], ["O", 0.0239, 0.1441, 0.8675], ["O", 0.2963, 0.9974, 0.3915], ["Al", 0.6278, 0.842, 0.4486], ["Er", 0.2108, 0.1898, 0.8146], ["O", 0.3426, 0.2736, 0.9813], ["O", 0.1739, 0.8913, 0.7937], ["Al", 0.1996, 0.7571, 0.1839], ["O", 0.1848, 0.6079, 0.2381], ["O", 0.828, 0.109, 0.9627], ["O", 0.0533, 0.9531, 0.0234], ["O", 0.8654, 0.8879, 0.4599], ["O", 0.1148, 0.3071, 0.1793], ["O", 0.6702, 0.4022, 0.3495], ["Al", 0.7768, 0.8452, 0.1831], ["O", 0.8489, 0.3004, 0.5057], ["Al", 0.6169, 0.1081, 0.4778], ["Al", 0.8454, 0.6084, 0.0949], ["Al", 0.6773, 0.0603, 0.9885], ["O", 0.8726, 0.0806, 0.6172], ["O", 0.489, 0.8811, 0.3908], ["Er", 0.8073, 0.4918, 0.8328], ["O", 0.2558, 0.5341, 0.6448], ["O", 0.3744, 0.5024, 0.8631], ["Al", 0.2001, 0.9205, 0.956], ["O", 0.3285, 0.7414, 0.5399], ["Al", 0.0267, 0.9564, 0.181], ["Al", 0.1035, 0.4695, 0.6806], ["O", 0.8848, 0.8887, 0.8582], ["O", 0.1975, 0.2161, 0.4021], ["O", 0.9867, 0.8316, 0.6541], ["O", 0.6548, 0.692, 0.4977], ["Al", 0.9747, 0.2163, 0.5981], ["O", 0.4244, 0.0834, 0.7313], ["Al", 0.4545, 0.3749, 0.9273], ["O", 0.5451, 0.3989, 0.0517], ["Al", 0.7963, 0.1335, 0.2284], ["O", 0.6895, 0.1888, 0.1265], ["Al", 0.0581, 0.2178, 0.2964], ["Al", 0.27, 0.3332, 0.1273], ["O", 0.3565, 0.4343, 0.2082], ["O", 0.8698, 0.7146, 0.2167], ["O", 0.7432, 0.104, 0.3774], ["O", 0.2492, 0.805, 0.0444], ["Al", 0.693, 0.3366, 0.0593], ["Al", 0.3913, 0.0833, 0.2973], ["O", 0.4629, 0.632, 0.1273], ["O", 0.6778, 0.8203, 0.3007], ["O", 0.6605, 0.9765, 0.8318], ["O", 0.6247, 0.5805, 0.9022], ["O", 0.5214, 0.0936, 0.9624], ["Al", 0.098, 0.9531, 0.6615], ["Er", 0.3303, 0.7252, 0.7505], ["O", 0.7371, 0.3178, 0.9105], ["O", 0.8755, 0.2894, 0.7277], ["O", 0.4308, 0.0025, 0.1662], ["O", 0.0871, 0.3463, 0.5787], ["O", 0.618, 0.2211, 0.5974], ["O", 0.5012, 0.3407, 0.7803], ["O", 0.3519, 0.2042, 0.1951], ["Er", 0.6797, 0.7734, 0.9092], ["O", 0.1644, 0.3868, 0.8049], ["O", 0.278, 0.0552, 0.9571], ["Al", 0.3401, 0.8439, 0.4177], ["Al", 0.2192, 0.5034, 0.8984], ["Al", 0.3869, 0.4458, 0.7081], ["O", 0.1154, 0.1121, 0.6498], ["O", 0.7101, 0.4702, 0.6535], ["O", 0.979, 0.5522, 0.7292], ["O", 0.8836, 0.5126, 0.346], ["O", 0.8966, 0.257, 0.2621], ["O", 0.4937, 0.1597, 0.3939], ["Al", 0.0098, 0.6189, 0.2881], ["Al", 0.3903, 0.1182, 0.0542], ["Al", 0.1507, 0.0558, 0.4182], ["Al", 0.4794, 0.219, 0.6829], ["O", 0.7392, 0.4839, 0.1148], ["O", 0.9502, 0.3711, 0.9641], ["O", 0.718, 0.7205, 0.7225], ["Er", 0.0048, 0.724, 0.8223], ["O", 0.863, 0.6534, 0.9442], ["O", 0.3371, 0.291, 0.6428], ["O", 0.8688, 0.987, 0.2015], ["O", 0.6825, 0.9204, 0.0711], ["O", 0.6442, 0.9668, 0.5467], ["O", 0.0328, 0.6723, 0.4348], ["O", 0.9842, 0.5438, 0.1397], ["Al", 0.6387, 0.6115, 0.6349], ["Al", 0.5904, 0.5623, 0.0559], ["Al", 0.0444, 0.4137, 0.0804], ["Al", 0.9478, 0.016, 0.9234], ["O", 0.3295, 0.7704, 0.2753], ["O", 0.1192, 0.921, 0.5031], ["O", 0.1018, 0.0685, 0.2567], ["O", 0.681, 0.6976, 0.1047], ["O", 0.3311, 0.426, 0.4594], ["O", 0.4777, 0.5669, 0.6373], ["O", 0.4558, 0.5839, 0.3693], ["Al", 0.8675, 0.0443, 0.4624], ["Al", 0.3518, 0.5894, 0.2407], ["O", 0.4612, 0.8375, 0.8423], ["O", 0.1814, 0.6481, 0.8545], ["Al", 0.8885, 0.2453, 0.8865], ["Er", 0.7893, 0.9118, 0.6808], ["Al", 0.0001, 0.8084, 0.4912], ["Al", 0.2331, 0.3173, 0.5173], ["Er", 0.4753, 0.3609, 0.3359], ["Er", 0.505, 0.8246, 0.1863], ["O", 0.9989, 0.1341, 0.4389], ["O", 0.0732, 0.8239, 0.2415]]}, "structure_after_r2scan": {"lattice_angstrom": [[10.853, -0.071, -0.196], [-0.071, 10.81, 0.006], [-0.196, 0.006, 11.436]], "sites_fractional": [["Er", 0.6828, 0.5997, 0.3199], ["Al", 0.4865, 0.9957, 0.8351], ["Al", 0.7449, 0.3126, 0.6249], ["Al", 0.8207, 0.3655, 0.3731], ["Al", 0.3667, 0.5998, 0.5023], ["O", 0.2036, 0.4536, 0.0407], ["O", 0.0327, 0.1411, 0.8758], ["O", 0.2934, 0.0033, 0.3892], ["Al", 0.6749, 0.8537, 0.4375], ["Er", 0.2153, 0.1826, 0.8218], ["O", 0.3398, 0.2699, 0.9806], ["O", 0.1565, 0.8913, 0.7978], ["Al", 0.2243, 0.754, 0.202], ["O", 0.2251, 0.6007, 0.2353], ["O", 0.8319, 0.1062, 0.958], ["O", 0.0613, 0.9413, 0.0314], ["O", 0.8563, 0.8789, 0.4401], ["O", 0.1083, 0.3141, 0.1813], ["O", 0.661, 0.3999, 0.364], ["Al", 0.7544, 0.8404, 0.1747], ["O", 0.8424, 0.2875, 0.51], ["Al", 0.5958, 0.0872, 0.4596], ["Al", 0.8441, 0.6109, 0.0954], ["Al", 0.677, 0.0644, 0.9859], ["O", 0.9139, 0.0525, 0.6325], ["O", 0.5224, 0.9315, 0.4418], ["Er", 0.8027, 0.4914, 0.8329], ["O", 0.2544, 0.5523, 0.6574], ["O", 0.3832, 0.5041, 0.8621], ["Al", 0.2056, 0.9047, 0.9613], ["O", 0.342, 0.7588, 0.5371], ["Al", 0.0218, 0.9402, 0.1841], ["Al", 0.1046, 0.4731, 0.6873], ["O", 0.883, 0.8838, 0.8656], ["O", 0.1876, 0.2248, 0.4001], ["O", 0.9723, 0.8197, 0.6542], ["O", 0.6736, 0.6968, 0.4908], ["Al", 0.9831, 0.2152, 0.6003], ["O", 0.4089, 0.0845, 0.7269], ["Al", 0.4547, 0.3656, 0.919], ["O", 0.5471, 0.3906, 0.0403], ["Al", 0.7923, 0.1254, 0.2299], ["O", 0.6954, 0.1813, 0.1173], ["Al", 0.0529, 0.2197, 0.294], ["Al", 0.2697, 0.3263, 0.1313], ["O", 0.3806, 0.3935, 0.2309], ["O", 0.8526, 0.715, 0.2224], ["O", 0.7313, 0.0942, 0.3665], ["O", 0.2795, 0.8121, 0.0669], ["Al", 0.6969, 0.3315, 0.0557], ["Al", 0.3777, 0.0878, 0.2826], ["O", 0.4812, 0.6119, 0.1427], ["O", 0.6462, 0.8186, 0.2849], ["O", 0.6511, 0.976, 0.8273], ["O", 0.6287, 0.5746, 0.9015], ["O", 0.5204, 0.1034, 0.955], ["Al", 0.0668, 0.9714, 0.6622], ["Er", 0.3063, 0.747, 0.7387], ["O", 0.7396, 0.3169, 0.9106], ["O", 0.8726, 0.2766, 0.7279], ["O", 0.4537, 0.0145, 0.1671], ["O", 0.0809, 0.3576, 0.5792], ["O", 0.6052, 0.2172, 0.5826], ["O", 0.4897, 0.3318, 0.7747], ["O", 0.3022, 0.1716, 0.1711], ["Er", 0.681, 0.7706, 0.905], ["O", 0.1764, 0.3856, 0.8034], ["O", 0.2918, 0.0378, 0.945], ["Al", 0.3743, 0.8658, 0.4244], ["Al", 0.2283, 0.5066, 0.9021], ["Al", 0.3906, 0.457, 0.7065], ["O", 0.1287, 0.1287, 0.6559], ["O", 0.7111, 0.4667, 0.6536], ["O", 0.9767, 0.5492, 0.7367], ["O", 0.8707, 0.5164, 0.3486], ["O", 0.8891, 0.257, 0.2698], ["O", 0.4819, 0.1685, 0.377], ["Al", 0.9867, 0.6337, 0.2939], ["Al", 0.3903, 0.1158, 0.0498], ["Al", 0.1431, 0.0552, 0.4226], ["Al", 0.4705, 0.2171, 0.668], ["O", 0.7405, 0.4801, 0.1181], ["O", 0.9573, 0.3787, 0.9629], ["O", 0.7154, 0.7184, 0.7235], ["Er", 0.0015, 0.7231, 0.8222], ["O", 0.8674, 0.6496, 0.9467], ["O", 0.3559, 0.3131, 0.5992], ["O", 0.8604, 0.9765, 0.1901], ["O", 0.667, 0.9183, 0.0571], ["O", 0.7005, 0.9901, 0.5465], ["O", 0.0392, 0.6745, 0.434], ["O", 0.989, 0.5549, 0.1497], ["Al", 0.6462, 0.6131, 0.6217], ["Al", 0.5953, 0.5531, 0.0504], ["Al", 0.0493, 0.4265, 0.0832], ["Al", 0.9549, 0.0111, 0.9322], ["O", 0.3613, 0.7973, 0.2856], ["O", 0.1088, 0.9264, 0.516], ["O", 0.0847, 0.0604, 0.2664], ["O", 0.6828, 0.7005, 0.0869], ["O", 0.2912, 0.4662, 0.4456], ["O", 0.4836, 0.5635, 0.6215], ["O", 0.4728, 0.5796, 0.3777], ["Al", 0.8506, 0.0417, 0.4768], ["Al", 0.3754, 0.5556, 0.2461], ["O", 0.4464, 0.8358, 0.8468], ["O", 0.185, 0.658, 0.8659], ["Al", 0.8939, 0.2454, 0.8867], ["Er", 0.7834, 0.9109, 0.6992], ["Al", 0.9927, 0.8044, 0.4986], ["Al", 0.2189, 0.3387, 0.5051], ["Er", 0.4718, 0.3643, 0.3984], ["Er", 0.4849, 0.8237, 0.1404], ["O", 0.9905, 0.1309, 0.4473], ["O", 0.0769, 0.8005, 0.2338]]}, "run_times": ["r²SCAN and HSE06 on the channel in our DFT code, 2 runs (3 to 12 atoms): 24 to 45 s each on 16 vCPUs (AMD EPYC, Intel Xeon).", "melt and quench of the film with PET-MAD, 16 runs (152 atoms): 2,171 to 4,158 s each on 4 vCPUs (AMD EPYC).", "relaxation of the sheet on the film with PET-MAD and D3, 16 runs (188 atoms): 579 to 1,018 s each on 4 vCPUs (AMD EPYC).", "r²SCAN+rVV10 relaxation of the stack in our DFT code, 16 runs (188 atoms): 88 to 176 s each on 16 vCPUs (AMD EPYC, Intel Xeon).", "melt, quench and vibrations of the glass with PET-MAD, on its energy's gradient, 6 runs (115 atoms): 2,101 to 4,535 s each on 4 vCPUs (AMD EPYC, Intel Xeon).", "r²SCAN relaxation of the glass in our DFT code, 6 runs (115 atoms): 203 to 601 s each on 16 vCPUs (AMD EPYC, Intel Xeon).", "levels of the glass in our DFT code, once with HSE06 and twice with dielectric-dependent PBE0, 6 runs (115 atoms): 159 to 315 s each on 16 vCPUs (AMD EPYC, Intel Xeon)."]}